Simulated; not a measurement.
{"formula": "C2H5O2N", "space_group": "P3_1", "property": "relaxed structure and formation energy", "method": {"name": "r²SCAN+rVV10", "program": "dft", "known_error": "On molecular and organic crystals with hydrogen in our tests, none with a Hubbard U, it put 14 formation energies 0.1 eV per atom below their measured enthalpies, and made volumes 5% too small, on average. Its competing phases and elements may have used any of our builds. Put on one zero, their energies agreed within 0.13 meV per atom in nine of ten, but about one magnetic run in fifty ended in another state."}, "notes": ["The hull is built from a list of measured and predicted phases of these elements, in the same method. Most of those were relaxed by a learned potential and then loosely by DFT, which in a few left the potential's cell as it was.", "The formation energy leaves out zero-point energy, which matters with so much hydrogen, and in our tests those of compounds rich in N–H bonds lay 0.06 to 0.19 eV per atom below their measured enthalpies.", "The cohesive energy is relative to free atoms, and not to free molecules.", "An organic compound can lie far above the hull and still keep, since its bonds change only over high barriers.", "A label such as C1 counts that element's sites, in the structure's order.", "The formation energy is relative to graphite, H₂ molecules, O₂ molecules and N₂ molecules.", "In a crystal of molecules, the gap in r²SCAN+rVV10 was typically 35 to 45% narrower than by G₀W₀ in our tests."], "structure": {"cell": {"a": 6.888, "c": 5.458}, "sites": [["C", "3a", -0.0024, 0.3924, 0], ["C", "3a", 0.4264, 0.0284, 0.9434], ["H", "3a", 0.0178, 0.2507, 0.593], ["H", "3a", 0.076, 0.5666, 0.3499], ["H", "3a", 0.0981, 0.8057, 0.0228], ["H", "3a", 0.1552, 0.0742, 0.0123], ["H", "3a", 0.5478, 0.2031, 0.9843], ["O", "3a", 0.0137, 0.232, 0.9111], ["O", "3a", 0.456, 0.4485, 0.2118], ["N", "3a", 0.0295, 0.2445, 0.402]], "relaxed_in": "r²SCAN+rVV10", "before_relaxation": {"source": "a measured one from the Crystallography Open Database", "space_group": "P3_1", "cell": {"a": 7.037, "c": 5.483}, "sites": [["C", "3a", 0.0002, 0.3922, 0], ["C", "3a", 0.4228, 0.0233, 0.9428], ["H", "3a", 0.0171, 0.2571, 0.5622], ["H", "3a", 0.0739, 0.5474, 0.334], ["H", "3a", 0.1147, 0.8336, 0.0326], ["H", "3a", 0.1733, 0.0629, 0.0202], ["H", "3a", 0.5343, 0.1727, 0.9818], ["O", "3a", 0.0124, 0.2339, 0.9133], ["O", "3a", 0.4578, 0.4571, 0.2145], ["N", "3a", 0.0295, 0.2469, 0.4018]]}}, "values": {"formation_energy_eV_per_atom": -0.639, "energy_above_hull_meV_per_atom": 89, "cohesive_energy_eV_per_atom": 4.4, "band_gap_eV": 5.52, "gap_is_direct": false, "least_direct_gap_eV": 5.59, "density_g_per_cm3": 1.67, "volume_Å3_per_atom": 7.48, "magnetic_order": "none", "dimensions_of_bonding": 0, "is_polar": true, "nearest_neighbours_Å": {"H–N": 1.03, "C–H": 1.09, "C–O": 1.25}, "neighbours": {"C1": "2 O at 1.25 and 1.26 Å (125° apart) and 1 C at 1.52 Å", "C2": "2 H at 1.09 Å (108° apart), 1 N at 1.47 Å and 1 C at 1.52 Å (N–C–C 111°)", "H1": "1 N at 1.05 Å, facing 1 O at 1.74 Å (N–H···O 171°)", "H2 and H5": "1 C at 1.09 Å", "H3 and H4": "1 N at 1.03 to 1.04 Å, facing 1 O at 1.76 to 1.87 Å (N–H···O 157 to 173°)", "O1 and O2": "1 C at 1.25 to 1.26 Å", "N": "3 H (1 at 1.03, 1 at 1.04 and 1 at 1.05 Å) and 1 C at 1.47 Å"}, "lowest_mixture_of_other_formulas": [{"formula": "(NH4)2CO3·H2O", "space_group": "Pnma", "share_of_atoms": 0.85, "formation_energy_eV_per_atom": -0.855, "structure_is_from": "OQMD"}, {"formula": "C", "share_of_atoms": 0.15}], "energy_above_that_mixture_meV_per_atom": 89}, "measured": ["Measured at 295 K: a = 7.037 Å and c = 5.483 Å (Jiang et al., Crystal Growth & Design, 2015; COD 4512893). The relaxed volume is 4.6% smaller. In the measured cell, the relaxed fractional coordinates put every atom but H within 0.06 Å of its measured place, and every H within 0.19 Å. A measured place of H is often rough, above all where it was found with X-rays, which hardly see H and put it too near the atom that it is bonded to.", "Measured: formation enthalpy -528.6 kJ/mol (298.15 K, Active Thermochemical Tables evaluation).", "Measured: formation enthalpy -528.6 kJ/mol, or -0.5479 eV/atom (298.15 K, Active Thermochemical Tables evaluation).", "Measured: optical gap 4.86 eV (UV-vis transmission).", "Measured: volume 7.84 Å³/atom (295 K, diffraction).", "Measured: volume 7.71 Å³/atom (100 K, diffraction).", "Measured: volume 7.79 Å³/atom (173 K, diffraction)."], "notes_on_the_results": {"notes": ["DFT reaches this structure both by itself and after a learned potential has taken the relaxation's first steps. No distortion of lower symmetry was looked for, except any that an order of spins or orbitals brings, so the crystal may be unstable against one.", "The strongest bonds, judged by their lengths, form separate C₂H₅O₂N groups, and the shortest contact between those is H–O at 1.74 Å. Between atoms other than H it is O–N at 2.75 Å.", "Another structure of this formula, a measured one (COD 2006947) in space group P2_1/c, made of separate C₄H₂O₄ and NH₄ groups, lies 1 meV per atom below the crystal, which counts as a tie, and its volume is about 8% larger.", "No moments survive from a start with parallel spins.", "The band gap is indirect, from a point near k = (0, 0, 0.24) to A. The least direct gap lies at a point near k = (0, 0, 0.32). Here k is in the reciprocal axes of the conventional cell."]}, "run_times": {"relaxation_and_ground_state": ["The learned potential PET-MAD, first guess at the structure, which DFT may not use (30 atoms): 17 s on 4 vCPUs (AMD EPYC).", "r²SCAN+rVV10 single point, 2 runs (30 atoms, 48 k-points, spin-polarised): 8 to 9 s each on 16 vCPUs (Intel Xeon).", "r²SCAN+rVV10 relaxation, 4 runs (30 atoms): from 12 s (36 k-points, 8 steps) to 23 s (48 k-points, 10 steps) on 16 vCPUs (Intel Xeon), summing to 65 s.", "r²SCAN+rVV10 single point with band energies, 2 runs (30 atoms, 48 k-points): 4 s (bands at 32 k-points) and 12 s (bands at 64 k-points) on 16 vCPUs.", "Together these used 27 vCPU-minutes."]}}